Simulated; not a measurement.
{"formula": "Na2MgS2", "space_group": "Ibam", "property": "relaxed structure and formation energy", "method": {"name": "r²SCAN", "program": "dft", "known_error": "On compounds other than oxides and halides in our tests, it missed measured formation enthalpies by 0.06 eV per atom and volumes by 1.6% on average. Its competing phases and elements may have used any of our builds. Put on one zero, their energies agreed within 0.13 meV per atom in nine of ten, but about one magnetic run in fifty ended in another state."}, "notes": ["A learned potential took the relaxation's first steps, and DFT finished it. No distortion of lower symmetry was looked for, except any that an order of spins or orbitals brings, so the crystal may be unstable against one.", "The hull is built from a list of measured and predicted phases of these elements, in the same method. Most of those were relaxed by a learned potential and then loosely by DFT, which in a few left the potential's cell as it was.", "The formation energy is relative to bcc Na, hcp Mg and orthorhombic S₈.", "Our list of phases has no other structure of this formula, so none was compared.", "The gap in r²SCAN is typically 20 to 30% too narrow, by our tests."], "values": {"formation_energy_eV_per_atom": -1.42, "energy_above_hull_meV_per_atom": 27, "cohesive_energy_eV_per_atom": 3.37, "band_gap_eV": 3.45, "gap_is_direct": true, "least_direct_gap_eV": 3.45, "density_g_per_cm3": 1.99, "volume_Å3_per_atom": 22.4, "magnetic_order": "none", "dimensions_of_bonding": 3, "is_polar": false, "nearest_neighbours_Å": {"Mg–S": 2.44, "Na–S": 2.75}, "neighbours": {"Na": "5 S at 2.75 to 3.25 Å [NaS₅ square pyramid]", "Mg": "4 S at 2.44 Å [MgS₄ tetrahedron, angles 102 to 122°]", "S": "2 Mg at 2.44 Å (78° apart) and 5 Na at 2.75 to 3.25 Å"}, "shortest_distances_of_other_pairs_Å": {"Mg–Mg": 3.07, "Na–Mg": 3.31, "Na–Na": 3.54}, "lowest_mixture_of_other_formulas": [{"formula": "Na2Mg2S3", "space_group": "C2/c", "share_of_atoms": 0.56, "formation_energy_eV_per_atom": -1.517, "structure_is_from": "OQMD"}, {"formula": "Na6MgS4", "space_group": "P6_3mc", "share_of_atoms": 0.44, "formation_energy_eV_per_atom": -1.357, "structure_is_by_analogy": true}], "energy_above_that_mixture_meV_per_atom": 27}, "structure": {"cell": {"a": 6.729, "b": 10.85, "c": 6.135}, "sites": [["Na", "8j", 0.131, 0.3558, 0], ["Mg", "4a", 0, 0, 0.25], ["S", "8j", 0.2208, 0.1089, 0]], "relaxed_in": "r²SCAN", "before_relaxation": {"source": "a calculated one, made by putting other elements into a structure from the Materials Project or the Crystallography Open Database and relaxing it with the learned potential PET-OMat", "space_group": "Ibam", "cell": {"a": 6.766, "b": 10.9, "c": 6.243}, "sites": [["Na", "8j", 0.13, 0.3556, 0], ["Mg", "4a", 0, 0, 0.25], ["S", "8j", 0.2202, 0.1083, 0]]}}, "notes_on_the_results": {"notes": ["Through its 5 S, Na shares edges with 7 Na and 2 Mg, and corners with 6 Na (Na–S–Na 95 to 173°) and 6 Mg. Through its 4 S, Mg shares edges with 4 Na and 2 Mg, and corners with 12 Na.", "The relaxed crystal is itself among the listed phases, one built by analogy with a form of Na₂ZnS₂.", "No moments survive from a start with parallel spins.", "The band gap is direct, at Γ."]}, "run_times": {"relaxation_and_ground_state": ["The learned potential PET-MAD, first guess at the structure, which DFT may not use (10 atoms): 13 s on 4 vCPUs (AMD EPYC).", "r²SCAN single point, 2 runs (10 atoms): 13 s (48 k-points, spin-polarised) and 17 s (180 k-points) on 4 vCPUs (Intel Xeon).", "r²SCAN relaxation (10 atoms, 48 k-points, 4 steps): 11 s on 4 vCPUs (Intel Xeon).", "r²SCAN single point with band energies, 2 runs (10 atoms, 48 k-points): 7 s (bands at 19 k-points) and 10 s (bands at 65 k-points) on 4 vCPUs (Intel Xeon).", "Together these used 4.7 vCPU-minutes."]}}